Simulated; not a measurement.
{"formula": "Y2ScGaO", "space_group": "P4/mmm", "property": "Bader charges", "method": {"name": "r²SCAN, with Bader's analysis of the density", "program": "our DFT code", "known_error": "In our tests on over 100 crystals, our DFT code's and VASP's mean charges of an element differed by 0.01 e in the median, and by about 0.3 e at most, in perchlorates, where our DFT code's match a calculation with all the electrons."}, "notes": ["A Bader charge is not an oxidation state: in a salt it's usually smaller, and in an alloy it also counts how the atoms share the space.", "Our own script averages the atoms' charges, and gives any maximum of the density on a bond between two like atoms of a non-metal or metalloid to those atoms.", "Electrons between the atoms, as in an electride, count as an atom's unless the density has a maximum there."], "structure": {"cell": {"a": 4.719, "c": 4.326}, "sites": [["Y", "2e", 0, 0.5, 0.5], ["Sc", "1a", 0, 0, 0], ["Ga", "1c", 0.5, 0.5, 0], ["O", "1b", 0, 0, 0.5]], "relaxed_in": "r²SCAN", "starting_structure": "a calculated one from the Alexandria database"}, "values": {"mean_charges_e": {"Y": 1.36, "Sc": 1.21, "Ga": -2.32, "O": -1.61}, "mean_basin_volumes_Å3": {"Y": 17.2, "Sc": 14.0, "Ga": 35.8, "O": 12.2}}, "ground_state": {"method": "r²SCAN", "program": "our DFT code", "energy_above_hull_meV_per_atom": 109, "magnetic_order": "none"}, "run_times": {"this_property": ["Our DFT code, r²SCAN single point with Bader charges (5 atoms, 896 k-points): 20 s on 4 vCPUs (Intel Xeon)."]}}